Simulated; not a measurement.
{"formula": "Ca4MgSi2N6", "space_group": "Fddd", "property": "point defect", "of": {"defect": "Li on Mg's site"}, "method": {"name": "r²SCAN supercell at one k-point, searched from several starting structures in PBEsol, corrected for its size, and set against HSE06's band edges", "program": "VASP 6.6.1, with our DFT code for the band edges and the permittivity, and pydefect 0.10.1 for the correction", "known_error": "Twenty-four acceptors' levels were 0.26 eV from measured ones on average, and mostly too deep, and localised holes were up to 0.8 eV too deep; formation energies were 0.5 eV off for Schottky and Frenkel pairs, nearly all in halides, and a like calculation of neutral oxygen vacancies was 0.8 eV off."}, "notes": ["Charges from +1 to −1 were calculated, in a supercell of 78 atoms whose images lie 9.6 Å apart. There, at one mean-value k-point, away from Γ, VASP relaxed seven defect structures with PBEsol, and then, with r²SCAN, the best at each charge that the defect held. A relaxation stops, often at its first step in the second functional, once it is predicted to gain under 4 meV more in the first or 8 meV in the second, and that gain is counted. One that runs out of steps may have up to 50 meV left. The size correction (after Kumagai and Oba) uses a static permittivity of 13 to 35 by axis.", "The remaining notes are on the crystal's structure and ground state.", "The gap in r²SCAN is typically 20 to 30% too narrow, by our tests."], "caution": "Some of these results are doubtful; see the notes after them.", "structure": {"origin_choice": 2, "cell": {"a": 7.559, "b": 9.624, "c": 19.273}, "sites": [["Ca", "16g", 0.125, 0.125, 0.2876], ["Ca", "16g", 0.125, 0.125, 0.4729], ["Mg", "8a", 0.125, 0.125, 0.125], ["Si", "16e", 0.4682, 0.125, 0.125], ["N", "16f", 0.125, 0.4852, 0.125], ["N", "32h", 0.0884, 0.371, 0.4481]], "relaxed_in": "r²SCAN", "starting_structure": "a guess, made by putting other elements into another crystal's structure, and relaxing or resizing it with learned potentials"}, "values": {"host_band_gap_eV": 3.65, "stable_charges": [0, -1], "further_charges_may_be_stable": true, "transition_levels": [{"charges": "0/-1", "above_valence_band_eV": 0.58, "below_conduction_band_eV": 3.06}], "formation_energy_with_fermi_level_at_valence_band_top_eV": {"0": 1.41, "-1": 2.0}, "formation_energy_with_fermi_level_in_mid_gap_eV": 0.17, "growth_for_these_energies": {"favours_the_defect": "most", "chemical_potentials_from_elements_at_0_K_eV": {"Li": -0.57, "Mg": -0.98}, "in_equilibrium_with": ["N₂ gas at 1000 K and 1 bar", "solid Ca₅Si₂N₆ from the Materials Project", "solid LiCa₃Si₂N₅ from the Materials Project", "solid Li₄Ca₃Si₂N₆ from the Materials Project"]}, "unpaired_electrons": {"0": 1, "-1": 0}}, "ground_state": {"method": "r²SCAN", "program": "our DFT code", "energy_above_hull_meV_per_atom": 0, "magnetic_order": "none"}, "notes_on_the_results": {"notes": ["Aligned by the mean electrostatic potential, HSE06's valence-band top lies 0.52 eV below r²SCAN's, and its conduction-band bottom 0.07 eV above r²SCAN's, whose gap is 3.05 eV with the supercell's settings. Unless it is said below, a deep level stays put while those edges move, so its depth changes by that edge's shift.", "At the level (0/−1) the hole is localised on and around one N (one with 4 Ca, 1 Li and 1 Si neighbours), though it is at the point of spreading. Its energy is taken from the orbital that it empties, in the distorted cell with that orbital filled, since r²SCAN would spread it out, and moves with the valence-band top from r²SCAN to HSE06. In our tests holes that spread this far over their neighbours came out 0.2 to 0.3 eV too deep in a cell of the usual size. It isn't known whether the defect can turn positive, since no starting structure put a second hole into the first one's distortion.", "At a charge of −1, it has 4 N at 2.21 Å and 2 Si at 2.56 Å, where Mg had 4 N at 2.14 Å and 2 Si at 2.59 Å. At a charge of 0 the defect has the localised hole. 31% of its orbital is on one N, with 42% in all on four more N, up to 4.3 Å away. The first N's bond to Si, of 1.70 Å, hardly changes, its bond to Li, of 2.20 Å, lengthens by 0.09 Å, and its 4 bonds to Ca, of 2.33 to 2.56 Å, lengthen by between 0.03 and 0.20 Å.", "The following capture's numbers are only for information, and aren't settled, since the carrier is loosely trapped, and in GaN such a one's emission came out 0.8 eV too low. At a charge of 0 the defect can capture an electron from the conduction-band bottom, which frees 3.06 eV. The atoms then move, by 1.5 amu^½ Å in mass-weighted distance, and give 0.74 eV to phonons, so the emission peaks at 2.32 eV. Of that relaxation, 0.31 eV is the correction for the cell's size, mostly for the ions' polarisation beyond it. The motion and its forces are only those within the cell. By the forces that set off that motion, the phonons' mean energy is 64 meV, and so the Huang–Rhys factor is 12. That makes the band 0.51 eV wide at half its height in the cold, and 0.56 eV at 300 K. The two states' parabolas cross 1.8 eV up, which is the classical barrier to capture without light. Any error in HSE06's gap passes into these energies.", "By this method a hole also traps itself in the perfect crystal, by perhaps 0.16 eV, so no more than the rest of its depth binds it to the defect.", "N₂ is taken as no richer than at 1000 K and 1 bar, and all else is at 0 K. With the Fermi level less than 1.65 eV below the conduction-band bottom its energy is below zero, so it would form until it had pushed the Fermi level back.", "Only the nearest neighbours are listed, so longer bonds may be left out. HSE06 often makes so wide a gap too narrow, by a few tenths of an eV or, in the widest, by over 2 eV, so levels may lie further from one edge or both than is given, and one just inside the true gap may be missed. The edges' error also passes into the formation energies of charged states, and of those with a shallow or localised carrier."]}, "run_times": {"this_property": ["Our DFT code, r²SCAN single point (26 atoms, 32 k-points): 11 s on 4 vCPUs (AMD EPYC).", "Our DFT code, HSE06 single point with band energies (26 atoms, 3×3×3 k-mesh, bands at 4 k-points): 97 s on 16 vCPUs (AMD EPYC).", "Our DFT code, r²SCAN single point with band energies (26 atoms, 63 k-points, bands at 4 k-points): 18 s on 4 vCPUs (AMD EPYC).", "Our DFT code, r²SCAN DFPT Γ-point phonons, permittivity and Born charges with their ground state (26 atoms, 32 k-points, further k-points of its own for the field's response): 43 s on 16 vCPUs (AMD EPYC).", "pydefect, finite-size charge corrections, 10 runs: 3 to 4 s each on 4 vCPUs (AMD EPYC), summing to 31 s.", "Its runs, timed or not, include those on the perfect crystal, and any on an element, but not those behind its hull of competing phases."]}}